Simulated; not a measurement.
{"material": "amorphous Si₇₇Zr₁₈B₅ oxynitride with 26% N", "nominal_atomic_percent": {"B": 1.82, "N": 16.54, "O": 47.07, "Si": 28.02, "Zr": 6.55}, "how_its_cells_were_made": "The learned potential PET-MAD-S 1.6 cooled 6 melts of about 98 atoms (starting temperature 4000 to 4400 K) at 110 to 120 K/ps, with its pressure corrected to DFT's, to 45% of their starting temperature, and then to 300 K in a few ps. VASP, in r²SCAN+rVV10 without spin, then relaxed each glass's atoms and volume at 0 K. Springs kept the hot anions from pairing. So fast a quench leaves more disorder than a real glass has, and the composition may really crystallise or unmix.", "cell": "Number 4 of 6. One cell's values scatter about the glass's.", "atoms_in_the_cell": {"B": 2, "N": 16, "O": 45, "Si": 27, "Zr": 6}, "structure": {"method": "A learned potential's quench, last relaxed in r²SCAN+rVV10 by our DFT code.", "cubic_cell_side_angstrom": 10.773, "positions_angstrom": {"B": [[1.99, 10.27, 7.27], [10.46, 7.6, 1.99]], "N": [[5.51, 4.67, 1.62], [3.57, 2.0, 1.92], [6.57, 6.7, 9.37], [1.55, 3.34, 2.93], [10.44, 3.99, 0.29], [1.07, 0.11, 8.22], [6.1, 3.96, 8.47], [8.28, 1.49, 4.48], [8.19, 9.17, 9.12], [1.34, 0.22, 2.55], [7.08, 6.81, 4.82], [2.91, 6.2, 1.39], [4.21, 10.61, 3.77], [3.06, 9.77, 8.09], [0.98, 8.38, 1.83], [3.88, 8.85, 1.56]], "O": [[9.88, 4.81, 2.78], [10.06, 6.7, 1.04], [7.78, 2.98, 2.3], [7.21, 7.47, 2.05], [10.13, 10.13, 0.62], [9.61, 5.95, 5.43], [7.52, 9.53, 3.7], [9.86, 7.94, 3.14], [4.06, 10.61, 10.23], [2.82, 8.1, 3.59], [2.13, 1.38, 10.26], [7.75, 10.28, 6.16], [8.58, 3.6, 9.08], [4.34, 2.53, 9.91], [10.25, 3.38, 4.87], [4.39, 5.6, 9.92], [2.68, 3.93, 0.35], [7.93, 5.1, 0.85], [1.89, 6.05, 9.52], [0.66, 7.9, 5.45], [1.08, 5.45, 4.38], [2.73, 1.7, 4.54], [9.89, 10.24, 4.62], [5.84, 9.29, 8.09], [4.08, 5.37, 4.21], [8.21, 2.68, 6.78], [9.44, 0.67, 8.73], [5.6, 0.13, 1.55], [5.94, 8.76, 10.69], [6.3, 1.3, 8.7], [4.54, 0.29, 6.38], [7.73, 5.24, 6.92], [0.24, 2.83, 8.58], [1.64, 9.71, 10.55], [4.33, 8.47, 6.05], [0.23, 7.92, 8.69], [10.23, 5.39, 8.75], [6.72, 2.7, 0.09], [5.75, 2.08, 3.57], [5.39, 8.1, 3.68], [2.08, 10.37, 5.85], [4.89, 6.02, 7.24], [7.49, 4.11, 4.6], [1.15, 5.98, 6.98], [10.38, 1.38, 6.41]], "Si": [[0.29, 4.17, 3.69], [9.66, 5.09, 1.19], [0.87, 10.06, 1.22], [7.07, 7.97, 3.58], [9.32, 2.29, 5.6], [8.32, 10.55, 4.68], [6.92, 3.8, 1.23], [6.72, 8.37, 9.24], [2.07, 1.74, 2.97], [4.86, 9.81, 0.56], [10.13, 3.93, 9.47], [3.42, 0.39, 5.19], [0.68, 6.39, 8.49], [5.5, 5.57, 8.65], [4.85, 1.05, 2.67], [2.51, 10.67, 9.53], [5.86, 2.62, 9.49], [4.48, 9.59, 7.19], [7.29, 2.69, 3.79], [4.15, 9.03, 3.25], [7.69, 3.89, 7.79], [0.41, 6.32, 5.58], [8.05, 5.53, 5.35], [10.73, 1.38, 7.98], [3.18, 2.37, 0.21], [2.89, 5.47, 10.6], [2.58, 7.76, 1.91]], "Zr": [[10.2, 9.55, 9.48], [4.99, 6.68, 5.39], [3.51, 4.47, 2.58], [0.57, 9.16, 3.99], [7.62, 0.07, 8.01], [6.2, 6.45, 0.73]]}}, "density": {"method": "The volume that VASP's r²SCAN+rVV10 gave after the learned potential's quench.", "known_error": "It was 4% from the measured density (root mean square) in 45 oxide glasses and dense films.", "g_per_cm3": 3.02}, "thermal_conductivity": {"method": "Calculated by the harmonic theory of Allen and Feldman, in r²SCAN+rVV10 without spin, by our plane-wave PAW DFT code. That relaxed the cell's atoms again at its volume, to 0.003 eV/Å, and found its force constants by perturbation theory, at 500 eV and Γ. They were interpolated to 4×4×4 wavevectors, with the long-ranged forces of the Born charges. A mode's diffusivity sums its couplings to the others by the heat flux, and we gave that sum's delta function a Gaussian's standard deviation of 1.6 meV, which is four spacings of the lower half of the modes. The modes have Bose–Einstein statistics, and the structure is frozen at every temperature. Anharmonicity, the long free paths of sound waves, any electrons' heat and a film's interfaces are left out.", "known_error": "It usually reads low, and it failed its check on films. For about 55 bulk oxide glasses at room temperature, it gave a median 0.8 of the measured value, and 0.65 to 1.1 for eight in ten. About a quarter of those were measured as diffusivities, which we multiplied by our own heat capacities. For 19 oxide and nitride films the median was 0.8 too, but that range was 0.5 to 1.6, and it predicted the changes between one laboratory's films no better than assuming none. In–Zn and In–Ga–Zn oxides read 0.45 to 0.75, and no oxide of Hf or Zr could be checked. Other temperatures are nearly unchecked, and the cold values can be much lower still, as Si₃N₄'s was at 100 K.", "at_300_k_w_per_m_k": 0.903, "along_x_y_and_z_at_300_k_w_per_m_k": [0.774, 0.918, 1.02], "by_temperature_w_per_m_k": {"100 K": 0.408, "150 K": 0.591, "200 K": 0.725, "250 K": 0.826, "300 K": 0.903, "400 K": 1.01, "500 K": 1.08, "600 K": 1.12}}, "dielectric_response": {"method": "Perturbation theory in r²SCAN+rVV10 by our DFT code, on a shifted 2×2×2 mesh, with the ions' part from the harmonic modes at Γ. One soft mode can dominate that part in a cell.", "known_error": "These weren't themselves checked against measurements. In 356 oxide cells both constants were a median 2% above those of a method in VASP, whose static constant erred by about 25% against measured oxides. That one was 1.6 to 1.8 times too high for five of nine films with much La or Zr, and only 0.4 to 0.6 of the four highest measured constants, those of Nb₂O₅, SrTa₂O₆, LaLuO₃ and a bismuth borate.", "electronic_dielectric_constant": 3.07, "static_dielectric_constant": 7.09, "mean_born_charges_e": {"B": 2.05, "N": -2.24, "O": -1.91, "Si": 3.38, "Zr": 4.4}}, "run_times": ["r²SCAN+rVV10 relaxation, perturbation theory with a field and Allen–Feldman sums in our DFT code (96 atoms): 404 s on 16 vCPUs (AMD EPYC)."]}